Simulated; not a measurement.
{"formula": "LaOsSi", "space_group": "P4/nmm", "property": "electric field gradients and quadrupole couplings", "method": {"name": "r²SCAN", "program": "dft", "known_error": "These runs use's own PAW data, which differ from the ground state's."}, "notes": ["The gradients are for atoms at rest. Vzz is the tensor's principal value of largest size. A coupling is the size of eQVzz/h, for the isotope's tabulated quadrupole moment Q (Stone, IAEA, INDC(NDS)-0833, 2021).", "Spin–orbit coupling is left out, which can move the gradients at and beside Os. In our tests it moved some heavy elements' by next to nothing, and Bi's in Bi₂Se₃ by over half.", "We haven't compared a gradient at Os with measurement, so the known error doesn't cover it."], "caution": "Some of these results are doubtful; see the notes after them.", "values": {"sites": {"La": {"Vzz_1e21_V_per_m2": -5.93, "asymmetry": 0.0, "isotope": "139La", "quadrupole_coupling_size_MHz": 29.6, "highest_NQR_line_MHz": 6.33}, "Os": {"Vzz_1e21_V_per_m2": 16.5, "asymmetry": 0.0, "Vzz_axis": "along c", "isotope": "189Os", "quadrupole_coupling_size_MHz": 342, "highest_NQR_line_MHz": 171}, "Si": {"Vzz_1e21_V_per_m2": 0.13, "asymmetry": 0.0}}}, "structure": {"origin_choice": 2, "cell": {"a": 4.254, "c": 7.223}, "sites": [["La", "2c", 0.25, 0.25, 0.3137], ["Os", "2a", 0.75, 0.25, 0], ["Si", "2c", 0.25, 0.25, 0.8361]], "relaxed_in": "r²SCAN", "starting_structure": "a calculated one from the Open Quantum Materials Database"}, "ground_state": {"method": "r²SCAN", "program": "dft", "energy_above_hull_meV_per_atom": 0, "magnetic_order": "none"}, "notes_on_the_results": {"notes": ["By Löwdin's projections in the DFT code, Os's d orbitals hold 7.18 electrons, and dxy + dx²−y² − (dxz + dyz)/2 − dz² is −0.21, with z along the axis of Vzz. These counts move charge from anions to cations, so they compare only between sites with like neighbours, and to about 0.03 electron. A positive imbalance makes Vzz more positive, but uneven p orbitals, which aren't counted, often outweigh it.", "At La and Si, a coarser mesh of k-points may change the gradient by up to a quarter, or by 0.04 × 10²¹ V/m² where it is small."]}, "run_times": {"this_property": ["r²SCAN single point with electric field gradients (6 atoms, 3,072 k-points): 82 s on 4 vCPUs (Intel Xeon).", "r²SCAN single point with electric field gradients on a coarser k-mesh as a check (6 atoms, 1,440 k-points): 19 s on 4 vCPUs (Intel Xeon).", "r²SCAN single point (6 atoms, 640 k-points): 7 s on 4 vCPUs (AMD EPYC).", "Together these used 7.2 vCPU-minutes."]}}